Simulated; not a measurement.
{"formula": "BiVO4", "space_group": "I4_1/a", "property": "relaxed structure and ground state", "method": {"name": "r²SCANh", "program": "dft", "in_general": "The crystal is relaxed with density functional theory in a plane-wave PAW code, using r²SCANh, a hybrid of r²SCAN with a tenth of exact exchange, with spin. DFT starts from a learned potential's guess (PET-MAD or PET-OMat) where that lies near the starting structure, and from the starting structure too where the guess goes far. A few collinear magnetic orders are tried wherever a moment survives, and the relaxation keeps the starting symmetry unless such an order lowers it. All this is at 0 K, for perfectly ordered crystals, without zero-point energy, spin–orbit coupling, a Hubbard U or long-range dispersion forces. Here r²SCAN relaxes each crystal first and searches its magnetic orders. r²SCANh then relaxes it again on a coarser k-mesh, and its energy is corrected to the usual mesh by the change that r²SCAN shows between the two. That leaves an error of about 2 meV per atom in an insulator, and up to 20 in a metal. Where both functionals give a crystal no moments and a gap of over 0.15 eV, and r²SCAN shows that the coarser mesh displaces its structure, that is corrected in the same way.", "caveats": ["Spin–orbit coupling, which is left out, may narrow this gap. In our tests on 266 insulators with bismuth, pooled over methods from PBE and r²SCAN to hybrids and G₀W₀, it took 0.45 eV off the gap in the median, and up to 1.7."]}, "structure": {"origin_choice": 2, "cell": {"a": 5.106, "c": 11.599}, "sites": [["Bi", "4a", 0, 0.25, 0.125], ["V", "4b", 0, 0.25, 0.625], ["O", "16f", 0.1384, -0.0013, 0.2965]], "relaxed_in": "r²SCANh", "starting_structure": "a calculated one from the Materials Project", "before_relaxation": {"space_group": "I4_1/a", "origin_choice": 2, "cell": {"a": 5.122, "c": 11.592}, "sites": [["Bi", "4a", 0, 0.25, 0.125], ["V", "4b", 0, 0.25, 0.625], ["O", "16f", 0.141, 0, 0.2959]]}}, "values": {"volume_Å3_per_atom": 12.6, "density_g_per_cm3": 7.11, "band_gap_eV": 3.17, "least_direct_gap_eV": 3.25, "magnetic_order": "none"}, "measured": ["Measured at 295 K, in space group C2/c: a = 7.247 Å, b = 11.697 Å, c = 5.090 Å and β = 134.22° (Sleight et al., Materials Research Bulletin, 1979; COD 9013437). The relaxed volume is 2.2% smaller. The relaxed crystal is more symmetric than the measured one: its cell's shape differs by strains of up to 1.1%, and its atoms are displaced by up to 0.10 Å."], "notes_on_the_results": {"notes": ["Relaxed BiVO₄: space group I4_1/a, 12 atoms in the primitive cell, 12.60 Å³ per atom, 7.11 g/cm³", "Neighbours: Bi has 8 O (4 at 2.43 and 4 at 2.47 Å) [BiO₈ triangular dodecahedron]. V has 4 O at 1.71 Å [VO₄ tetrahedron, angles 106 to 116°]. O has 1 V at 1.71 Å and 2 Bi at 2.43 and 2.47 Å. The shortest Bi–V distance is 3.61 Å, Bi–Bi 3.86 Å and V–V 3.86 Å.", "Formation energy: −2.098 eV per atom, from rhombohedral Bi (space group R-3m), bcc V (space group Im-3m) and O₂ molecules.", "Magnetism: no moments.", "r²SCAN had relaxed the crystal to 12.70 Å³ per atom.", "Band gap (r²SCANh): 3.17 eV, indirect, from a point near k = (0.32, 0.35, 0) to a point near k = (0.09, 0.5, 0). The least direct gap is 3.25 eV, at a point near k = (0.11, 0.46, 0). Spin–orbit coupling, which is left out, may narrow this gap. In our tests on 266 insulators with bismuth, pooled over methods from PBE and r²SCAN to hybrids and G₀W₀, it took 0.45 eV off the gap in the median, and up to 1.7. On this structure r²SCAN's gap is 2.46 eV, and its least direct gap is 2.54 eV. Here k is in the reciprocal axes of the conventional cell."]}, "run_times": {"this_calculation": ["The learned potential PET-OMat, first guess at the structure, which DFT may not use (12 atoms): 10 s on 4 vCPUs (AMD EPYC).", "r²SCAN single point, 4 runs (12 atoms): from 8 s (32 k-points) to 17 s (256 k-points) on 4 vCPUs, summing to 47 s.", "r²SCAN relaxation (12 atoms, 75 k-points, 6 steps): 12 s on 4 vCPUs (AMD EPYC).", "r²SCANh relaxation (12 atoms, 32 k-points, 5 steps): 17 s on 16 vCPUs (AMD EPYC).", "r²SCAN single point with band energies, 3 runs (12 atoms, 75 k-points): from 10 s (bands at 60 k-points) to 16 s (bands at 82 k-points) on 4 vCPUs (AMD EPYC), summing to 41 s.", "r²SCANh single point with band energies (12 atoms, 75 k-points, bands at 5 k-points): 14 s on 16 vCPUs (AMD EPYC).", "Together these used 16 vCPU-minutes."]}}